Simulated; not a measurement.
{"formula": "MgMnF4", "space_group": "Cmmm", "property": "effective masses", "method": {"name": "r²SCAN+U without spin–orbit coupling or phonons, as the bare bands' conductivity masses, averaged over each edge's carriers at 300 K", "program": "The DFT code and BoltzTraP2 26.3.1"}, "notes": ["A carrier's mass is the harmonic mean over directions.", "The distance to the next band is the least at one k-point, among the states within 0.1 eV of the edge.", "A density-of-states mass is that of one band with both spins which would hold as many carriers.", "The moments are held in their order, which a real crystal may have lost at 300 K. Another order, even of nearly the same energy, can halve or double a heavy mass.", "Values are capped at 50 mₑ. A heavier mass is only rough, and the interpolation's noise can make it far too light.", "These masses can depend strongly on the U, and with the same U two codes differed by a quarter in one of our tests. Real carriers in such a crystal may hop as small polarons, which are left out.", "Coordinates of k are in the reciprocal axes of the conventional cell.", "The remaining notes are on the crystal's structure and ground state.", "In our tests on five chlorides and bromides, the gap in r²SCAN with a U was up to 1.5 eV too narrow. We have tested no fluoride, whose gap may be several eV too narrow.", "r²SCAN+U can choose the wrong magnetic order, or give one to a crystal that really has none."], "caution": "Some of these results are doubtful; see the notes after them.", "structure": {"cell": {"a": 6.771, "b": 6.739, "c": 3.164}, "sites": [["Mg", "2a", 0, 0, 0], ["Mn", "2c", 0.5, 0, 0.5], ["F", "4h", 0.1871, 0, 0.5], ["F", "4i", 0, 0.2924, 0]], "relaxed_in": "r²SCAN+U (U = 1.7 eV on Mn)", "starting_structure": "a calculated one from the Open Quantum Materials Database"}, "values": {"electron_mass_mₑ": 0.53, "electron_masses_by_direction_mₑ": {"along c": 0.51, "along a": 0.53, "along b": 0.55}, "electron_density_of_states_mass_mₑ": 0.33, "effective_density_of_conduction_states_at_300_K_per_cm3": 4.8e+18, "conduction_bottom_at": "Γ", "distance_to_the_next_conduction_band_of_its_spin_eV": "over 5", "distance_to_the_conduction_bottom_of_the_other_spin_eV": 0.72, "hole_mass_mₑ": 4.4, "hole_masses_by_direction_mₑ": {"along a": 2.4, "along c": 3.8, "along b": "over 50"}, "hole_density_of_states_mass_mₑ": 11, "effective_density_of_valence_states_at_300_K_per_cm3": 9.7e+20, "valence_top_at": "near k = (0.57, 0, 0.5)", "distance_to_the_next_valence_band_of_its_spin_eV": 0.06, "distance_to_the_valence_top_of_the_other_spin_eV": 2.95}, "ground_state": {"method": "r²SCAN+U", "program": "dft", "energy_above_hull_meV_per_atom": 13, "magnetic_order": "ferromagnetic", "kind_of_order_is_decided_in_this_method": false}, "notes_on_the_results": {"notes": ["Electrons, whose edge lies at Γ: 0.51 mₑ along c, 0.53 along a and 0.55 along b, with a harmonic mean of 0.53. Their density-of-states mass, that of one band with both spins which would hold as many carriers as all their valleys do, is 0.33 mₑ. At the edge's own wavevector, the next band of its spin lies 5.25 eV higher. Among the states within 0.1 eV of the edge, that vertical distance falls to about 5.02 eV. The other spin's edge lies about 0.72 eV higher.", "The valence band comes within 0.02 eV of its top at a point near k = (0.55, 0.22, 0.5) too.", "Holes, whose edge lies at a point near k = (0.57, 0, 0.5): 2.43 mₑ along a, 3.80 along c and 93 along b, with a harmonic mean of 4.38. Their band comes within 0.02 eV of that edge at a point near k = (0.55, 0.22, 0.5). Their density-of-states mass, that of one band with both spins which would hold as many carriers as all their valleys do, is 11.4 mₑ. At the edge's own wavevector, the next band of its spin lies 0.47 eV lower. Among the states within 0.1 eV of the edge, that vertical distance falls to about 0.06 eV. The other spin's edge lies about 2.95 eV lower.", "The remaining notes are on the crystal's structure and ground state.", "Another structure of this formula, one from Alexandria in space group P2_1/c, lies 7 meV per atom below the crystal.", "The magnetic order is undecided, since the lowest states are too close to rank with confidence.", "The gap depends on the order: in r²SCAN+U and on the same k-points, another state, with opposed spins and no net moment, has a gap that is 0.32 eV wider."], "on_the_method": {"known_error": "We have no test on magnets or on bands as narrow as its holes', whose masses depend strongly on the functional and the U, and whose real carriers often hop as small polarons."}}, "run_times": {"this_property": ["r²SCAN+U single point with band energies, 2 runs (6 atoms, 512 k-points, spin-polarised): 12 s (bands at 1 k-point) and 17 s (bands at 124 k-points) on 4 vCPUs (Intel Xeon).", "r²SCAN+U single point with band energies, 4 runs (6 atoms, 512 k-points, spin-polarised): from 7 s (bands at 295 k-points) to 11 s (bands at 320 k-points) on 16 vCPUs (AMD EPYC), summing to 34 s.", "BoltzTraP2, band interpolation and Boltzmann transport (6 atoms, 3 bands, 641 irreducible k-points): 9 s on 4 vCPUs (Intel Xeon).", "Together these used 12 vCPU-minutes."]}}